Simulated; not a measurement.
{"formula": "BaAg2SiSe2S2", "space_group": "C2", "property": "electronic permittivity and Born charges", "method": {"name": "HSE06 perturbation theory, with the ions held, on the structure from r²SCAN+rVV10", "program": "dft", "known_error": "In our tests of HSE06 on 19 crystals without moments, the electronic permittivity was typically 2% from the measured one, and at worst 35% too low."}, "notes": ["The indices and the reflectance, at normal incidence, hold well below the gap and above the vibrations, and the polarisability is by Clausius and Mossotti's relation. A single permittivity is a mean over directions, and the single index and the reflectance follow from the mean electronic permittivity. The principal indices are listed lowest first, and the birefringence is their spread.", "Tensors have x along a and y in the plane of a and b, and a Born tensor is that of the atom at its site's listed position, with a row for each direction of the field.", "The structure's stability wasn't tested in HSE06.", "The remaining notes are on the crystal's structure and ground state.", "r²SCAN+rVV10 puts Cu's and Ag's filled d levels too high, so such a compound's gap is typically 0.6 to 1.1 eV too narrow, and can close."], "caution": "Some of these results are doubtful; see the notes after them.", "values": {"electronic_permittivity": 5.85, "refractive_index": 2.42, "principal_refractive_indices": [2.312, 2.443, 2.496], "birefringence": 0.184, "reflectance_below_the_gap": 0.172, "electronic_polarisability_Å3_per_formula_unit": 28.5, "electronic_permittivity_tensor": [[5.47, 0, -0.25], [0, 6.23, 0], [-0.25, 0, 5.85]], "born_charges_e": [{"site": "Ag", "mean": 1.11, "tensor": [[0.94, -0.09, -0.31], [0.06, 1.31, 0.13], [-0.33, 0.2, 1.06]]}, {"site": "Ba", "mean": 2.8, "tensor": [[3.01, 0, 0.03], [0, 2.49, 0], [0.07, 0, 2.9]]}, {"site": "Si", "mean": 2.77, "tensor": [[2.73, 0, 0.25], [0, 2.93, 0], [0.17, 0, 2.65]]}, {"site": "Se", "mean": -1.86, "tensor": [[-1.47, 0.24, 0], [0.28, -1.93, -0.42], [0.09, -0.29, -2.19]]}, {"site": "S", "mean": -2.03, "tensor": [[-2.34, 0.41, 0.16], [0.57, -2.09, -0.29], [0.12, -0.16, -1.65]]}]}, "structure": {"cell": {"a": 10.534, "b": 6.846, "c": 7.009, "beta": 130.06}, "sites": [["Ag", "4c", 0.197, 0, 0.6848], ["Ba", "2a", 0, 0.0231, 0], ["Si", "2b", 0, 0.4932, 0.5], ["Se", "4c", 0.1475, 0.6894, 0.8432], ["S", "4c", 0.1583, 0.3188, 0.48]], "relaxed_in": "r²SCAN+rVV10", "starting_structure": "a calculated one from the Open Quantum Materials Database"}, "ground_state": {"method": "r²SCAN+rVV10", "program": "dft", "energy_above_hull_meV_per_atom": 12, "magnetic_order": "none"}, "notes_on_the_results": {"notes": ["Those differ slightly, which adds to the error of any difference between the runs, and can by itself fail a check.", "The field's k-mesh was a little too coarse. So HSE06's response is corrected by two thirds of the change that r²SCAN shows from that mesh to a converged one, since HSE06's electronic permittivity changed by about that share in our tests. Uncorrected, the mean electronic permittivity is 5.76.", "Where the gap without exact exchange is narrow or closed, as it is here, HSE06's electronic permittivity can be far off."]}, "run_times": {"this_property": ["HSE06 single point (8 atoms, 45 k-points): 9 s on 16 vCPUs (AMD EPYC).", "HSE06 DFPT permittivity and Born charges with their ground state (8 atoms, 45 k-points): 11 min on 16 vCPUs (Intel Xeon).", "r²SCAN DFPT permittivity and Born charges with their ground state (8 atoms, 45 k-points): 56 s on 16 vCPUs (Intel Xeon).", "r²SCAN DFPT permittivity and Born charges with their ground state (8 atoms, 5×5×5 k-mesh, further k-points of its own for the field's response): 79 s on 16 vCPUs (Intel Xeon).", "Together these used 3.6 vCPU-hours."]}}